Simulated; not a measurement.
{"formula": "Y2PtAu", "space_group": "Pmc2_1", "property": "optical response and colour of a metal", "method": {"name": "r²SCAN", "program": "dft", "known_error": "In our tests on 21 metals, its reflectance near 633 nm missed the measured one by 4 percentage points in the median, but by 19 to 28 in copper, TiN and AuAl₂, and in an earlier test by 38 in VN."}, "notes": ["The spectrum is that of independent particles, without local fields or spin–orbit coupling. The free electrons' damping isn't calculated, but taken as 0.1 eV. The transitions between bands are smeared by 0.1 eV, and their lifetimes, which would smooth peaks and dips, are left out.", "A reflectance is a flat surface's at normal incidence, and the colour is that of its mirror reflection in daylight. They and ε are means over polarisations. The film is free-standing and has that mean ε, and the sunlight is AM1.5G. The sphere is far smaller than the wavelength, and a value for a range is a mean over photon energy.", "r²SCAN puts the filled d bands of Au too high, so any transitions from them begin too low, in a true metal by some tenths of an eV.", "The lowest plasmon is taken as the first energy at which ε₁ rises through zero with an ε₂ under 2, or under 5 if that zero is sharp. The strongest peak of energy loss can lie far higher. Over 8 eV ε₁ often grazes zero, so the plasmon can be many eV wide, and another zero could have counted. Its energy hasn't been tested against measurement."], "values": {"unscreened_plasma_energy_of_free_electrons_eV": 3.45, "least_unscreened_plasma_energy_over_polarisations_eV": 3.05, "polarisation_of_plasmon_and_onset": "along c", "lowest_plasmon_eV": 12.4, "interband_onset_eV": null, "reflectance_percent": {"450 nm": 41, "550 nm": 44, "633 nm": 53, "650 nm": 54}, "permittivity_at_633_nm": {"ε1": -4.0, "ε2": 12}, "interband_ε2": {"0.5 eV": 77, "0.75 eV": 52, "1 eV": 36, "1.25 eV": 23, "1.5 eV": 17, "2 eV": 12, "3 eV": 11, "5 eV": 7.2}, "plasmonic_quality_−ε1/ε2_at_633_nm": 0.33, "colour_CIELAB": {"L*": 73, "a*": 6, "b*": 5, "C*": 8}, "sunlight_absorbed_by_an_opaque_piece_percent": 43, "daylight_through_a_10_nm_film_percent": 40, "width_of_hyperbolic_range_eV": 0.0, "absorption_of_a_small_sphere_in_water_um2_per_um3": {"400 to 700 nm": 21, "700 to 1350 nm": 6.8}, "mean_interband_ε2_from_800_to_2500_nm": 38}, "structure": {"cell": {"a": 4.591, "b": 5.603, "c": 7.129}, "sites": [["Y", "2a", 0, 0.1163, 0], ["Y", "2b", 0.5, 0.4003, 0.3687], ["Pt", "2a", 0, 0.4005, 0.6419], ["Au", "2b", 0.5, 0.0937, 0.723]], "relaxed_in": "r²SCAN", "starting_structure": "a guess, made by putting other elements into another crystal's structure, and relaxing or resizing it with learned potentials"}, "ground_state": {"method": "r²SCAN", "program": "dft", "energy_above_hull_meV_per_atom": 0, "magnetic_order": "none"}, "notes_on_the_results": {"notes": ["The free electrons' plasma energy is 3.45 eV (3.3 along a, 3.1 along b and 4.0 along c). The plasmon is given for light polarised along c, where the crystal conducts best. That polarisation's ε₁ first rises through zero at 3.78 eV, but with an ε₂ of 5.7 that is too damped to count as a plasmon. The lowest zero that is sharp, or has little loss, is the plasmon at 12.40 eV.", "For light polarised along c, the ε₂ of the transitions between bands is already over 1 at 0.3 eV, the lowest energy that is looked at, so no onset is given. A clear window, in which it stays under 1 just above the plasmon, is looked for only where the plasmon lies under 5 eV.", "At 633 nm, by axis, ε is −2.2 + 8.7i along a, −4.5 + 13i along b and −5.4 + 16i along c. Depending on the polarisation, it reflects 46% along a, 55% along b and 58% along c, a contrast of 12 points.", "The absorption of a small sphere of it in water has no strong, clear peak between 0.5 and 5 eV, but rises to 67 μm² per μm³ by 5 eV. The sphere's plasmon needs ε₁ near −3.5 and a small ε₂.", "From 2.21 eV to 4.17 eV, ε₁ is negative for one polarisation and positive for another, and that is the widest of several such stretches. But to count as hyperbolic it has to be larger in size than ε₂ in both, and no such range is 0.05 eV wide. Within that stretch it comes nearest at 2.37 eV, where ε is 2.0 + 6.2i along a, 0.42 + 11i along b and −3.2 + 11i along c."]}, "run_times": {"this_property": ["r²SCAN single point with independent-particle optics (8 atoms, 320 k-points, 160-point k-mesh for the optics, 142 bands, k·p interpolation between the k-points): 84 s on 4 vCPUs (AMD EPYC)."]}}